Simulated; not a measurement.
{"formula": "Zr2SbP", "space_group": "P6_3/mmc", "property": "phonon-limited electrical resistivity", "method": {"name": "Harmonic phonons and their coupling to the electrons by linear response in PBEsol, with spin–orbit coupling, and then the Boltzmann equation, whose result our own script scales to the converged plasma energy", "program": "dft", "known_error": "In our tests on 16 heavy metals it gave 0.6 to 1.3 times the measured resistivities, and typically 0.85 times."}, "notes": ["The mesh of phonons stands for a supercell 11 Å wide. The electrons' smearing of 0.4 eV, with which the phonons were calculated, can hide a weak charge-density wave. For the sums over the Fermi surface, the phonons and their coupling were interpolated onto a much denser mesh.", "The resistivity that is given without an axis is the inverse of the conductivity's mean over directions, the mean free path is a mean too, and the plasma energy a root mean square.", "In our tests on 19 superconductors, which were without spin–orbit coupling, λ in PBEsol missed the value inferred from experiment by a factor of 1.4 on average.", "It's in PBEsol since the DFT code's linear response in r²SCAN doesn't take spin–orbit coupling."], "caution": "Some of these results are doubtful; see the notes after them.", "structure": {"cell": {"a": 3.843, "c": 13.328}, "sites": [["Zr", "4f", "1/3", "2/3", 0.6029], ["Sb", "2c", "1/3", "2/3", 0.25], ["P", "2a", 0, 0, 0]], "relaxed_in": "r²SCAN", "starting_structure": "a calculated one from the Materials Project"}, "values": {"resistivity_300K_microohm_cm": 30, "resistivity_by_axis_300K_microohm_cm": {"a": 29, "c": 34}, "resistivity_rise_300K_percent_per_K": 0.38, "resistivity_77K_microohm_cm": 3.9, "resistivity_of_8nm_wire_along_best_of_three_axes_300K_microohm_cm": 67, "current_weighted_mean_free_path_300K_nm": 15, "drude_lifetime_300K_fs": 30, "electronic_thermal_conductivity_by_wiedemann_franz_300K_W_per_m_K": 24, "plasma_energy_eV": 2.3, "plasma_energy_by_axis_eV": {"a": 2.4, "c": 2.0}, "root_mean_square_fermi_speed_1e6_m_per_s": 0.41, "states_of_both_spins_at_fermi_level_per_eV_per_atom": 0.26, "electron_phonon_coupling_lambda": 0.13, "transport_electron_phonon_coupling": 0.15, "phonon_energy_below_which_half_of_the_transport_coupling_lies_meV": 22, "phonon_energy_below_which_half_of_the_resistivity_at_77K_lies_meV": 18}, "ground_state": {"method": "r²SCAN", "program": "dft", "energy_above_hull_meV_per_atom": 0, "magnetic_order": "none"}, "notes_on_the_results": {"notes": ["The values aren't for the structure given, but for the one to which it relaxes again in PBEsol without spin–orbit coupling, where its volume is 3.3% smaller.", "In μΩ cm, the resistivity is 1207 times the transport coupling, λ_tr, over the square of the plasma energy in eV, times 0.93 for how fully 300 K excites the phonons, and times 0.95 for the rest: the current favours the states that scatter least, and the bands change within kT of the Fermi level. The rise with temperature and the value at 77 K are by Ziman's formula, which at 77 K lay 10 to 80% above the full Boltzmann equation in our tests.", "The wire is a square one along a, the best of three directions at right angles, whose walls scatter every electron diffusely. Wires in other directions may differ: in our two tests on cubic metals, they gave up to 7% more in NiAl, and about twice as much in ReO₃.", "The mean free path isn't scaled to the converged plasma energy, and its convergence with the mesh for the Fermi surface wasn't checked. With an eighth of the points on the mesh for the Fermi surface, the resistivity comes out 7% higher, and changes by up to 9% along single directions, and the wire's differs by 6%. The density of states on the mesh for the Fermi surface is 4% below the converged one, so λ is probably about as much too low. The figure that is given for the states at the Fermi level is the converged one, and not the mesh's. The phonons' own mesh wasn't refined. The phonons were calculated directly at none of the wavevectors that would double the primitive cell, so an instability there could be missed."]}, "run_times": {"this_property": ["PBEsol single point, 2 runs (8 atoms): 6 s (72 k-points) and 10 s (676 k-points) on 4 vCPUs (AMD EPYC).", "PBEsol relaxation (8 atoms, 300 k-points, 5 steps): 11 s on 4 vCPUs (AMD EPYC).", "PBEsol+SOC DFPT electron–phonon coupling with its ground state, Boltzmann resistivity and Eliashberg equations (8 atoms, 243 k-points, 9-point q-mesh, 4,608-point fine k- and q-mesh): 92 min on 60 vCPUs (Intel Xeon).", "Together these used 92 vCPU-hours."]}}